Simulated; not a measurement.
{"film": "Ru", "face": "Ru(0001)", "precursor": "Ru(Me-amd)2(CO)2", "co_reactants": ["chd"], "abbreviations": {"HMe-amd": "N,N'-dimethylacetamidine, C4H10N2", "Me-amd": "N,N'-dimethylacetamidinate, C4H9N2", "chd": "1,3-cyclohexadiene, C6H8"}, "about": "A calculated cycle of thermal atomic layer deposition (ALD), in growth on one face of the film itself, so it says nothing of nucleation on another material. Its values are calculated, and use a measurement only where they say so. The precursor and the process may never have been tried, and volatility wasn't calculated. * marks an adsorbed species, (g) a gas and (s) a solid. Formulas show which atoms are joined, and no multiple bonds.", "caveat": "In rev-vdW-DF2's tests of this slab with Cl, CO and an adatom, a finer k-mesh than the energies' moved an energy of adsorption by up to 0.01 eV (0.5%), a wider cell (where the site was the same) by 0.01 eV (0.6%), and more held layers by 0.07 eV (3.3%), where the percentages are of those energies' mean size.", "series": ["Thermal ALD on Ru(0001) with chd, in which the metal's precursor changes", "Thermal ALD on Ru(0001) from Ru(Me-amd)2(CO)2, in which the co-reactant changes", "Thermal ALD from Ru(Me-amd)2(CO)2 and chd, in which the film or its face changes"], "conditions": "Ru(Me-amd)2(CO)2 at 10 Pa for 2 s, then chd at 100 Pa for 10 s, each followed by 5 s in vacuum.", "method": {"slab": "The slab was cut from the crystal at rev-vdW-DF2's lattice (a = 2.711, c = 4.276 Å), and is 6.4 Å thick, with its lowest 50% of atoms held.", "dft": "Plane-wave PAW DFT in our DFT code. Each adsorbed fragment and each step was calculated alone on a slab about 11 to 14 Å wide. Learned potentials proposed poses and paths, and rev-vdW-DF2 gave the structures and the adsorbates' harmonic vibrations. r²SCAN+rVV10, optB88-vdW and RPBE are single points on those. optB88-vdW is close kin to rev-vdW-DF2, so their agreement shows little. RPBE has no dispersion, and can leave a molecule unbound on those structures, which acts as a false barrier to its landing, so its kinetics means little for bulky precursors.", "network": "The steps were listed by rule: the loss of each ligand, the scissions of small fragments, chosen transfers of H and of ligands, and the ways to volatile products. A step outside that list may be faster. A metal complex or silane that any of our cycles doses is taken only in the pose in which it lands, even where a step makes it on the face. Some have a form that is lower by 0.2 to about 2 eV, so such a step can be far too slow. A larger ligand breaks down only by the one or two routes that a rough search with the learned potential PET-MAD found easiest, and takes H in one order. That choice matters: for one Ru precursor, adding other cycles' carbon fragments cut the growth 7 to 600 times, and the precursor's own deposition thousands of times.", "rates": "Harmonic transition-state theory, on the adsorbates' own modes less a saddle's lowest, with those under 50 cm⁻¹ raised to that, and ideal gases with their full entropy. There's no tunnelling, and equivalent paths count once. Diffusion and a molecule's landing in its adsorbed state are assumed to have no barrier. An atom joins or leaves a solid, with no barrier, as a bare adatom. On a flat face a lone one usually lies well above the solid, so the last ligand may leave more easily at a real step or island. A metal atom can also do so with one of the face's O, as at a kink, and in a further run with one halogen. Either can give etching, which may or may not be real. Where DFT's layers of a compound film's own elements, or of Al or Zn, gather into islands, atoms also pass straight between those and the solids, which can speed etching as well as growth, though a step's values are a lone adatom's. Other atoms first have to leave theirs.", "simulation": "Our own mean-field rate equations, with 15 sites a nm² and nothing fitted to measurements, ran from the clean face for up to 100 cycles. Residues can go on building up for thousands, so even a growth that isn't marked as still changing may later fall, or stop. By-products never return, one with a metal, Si or B but no C or H leaves no faster than its vapour pressure in that functional allows (where it isn't also a reactant, and the calculated solids and 100 Pa of O2 can make it up; RPBE's is often many powers of ten above the others', and can give false etching), and the face keeps its structure. In a cycle, residues stay on top and block the face, and a solid that their chemical potentials favour is only noted. The precursor was also run by itself, on the steps that all its cycles on this face share, and once more with its metal's carbides, nitrides, oxides and phosphides free to grow and one atomic layer of the film within reach. Any carbon of its own can also become graphite, with no barrier, in a third such run, and in no other. In those three its own O, and its N except on a nitride, are crowded as its other fragments are. No other solid has a surface of its own, so the model can miss the growth of an oxide that ends a real window. The cycles ended sooner only where they repeated exactly, or were very slow to integrate. Any others are marked as still changing if their deposit varied by over 5% plus 0.005 atoms a nm² in the last 30, unless they swing. A swing's mean can depend on the time steps. Bare foreign adatoms that are under 1e-20 a site name no solid, unless the face also holds islands of them, or bare carbon chains.", "crowding": "A fragment's binding weakens as in DFT's layers of it, or of one with the same two or more atoms other than H, and steeply beyond the densest, which a small cell can make too sharp for a large ligand. Any other, and NH3, is raised by the layer's spreading pressure times its van der Waals footprint, and if it's volatile by at most its binding. Any attraction in DFT's layers is left out, unless single atoms gather into islands. A gas with a calculated vapour pressure counts as volatile above 1e-4 Pa, a sharp switch that can itself start or stop the growth. Only this cycle's own layers lend their curves, so another cycle on this face may crowd the same fragment differently. A molecule that may lie on top of the layer takes almost no room, so one that evaporates slowly can pile up past a layer. A metal complex's saddle is raised as its reactants are, and any other by the mean of its two sides. There are no hydrogen bonds between unlike species, so NH3 and H2O are hindered too much. In 5678 of our rev-vdW-DF2 calculations of a fragment or a saddle in a layer of another, made after this rule was chosen, the mean rise was 0.52 eV, and 0.80 eV by this rule, whose mean error was 0.50 eV (77% of the rises' mean size). 40% of those layers were of O, CO, Cl or F, and 75% on pure metals. A full layer can jam, since a step's products need their whole size in it, which can give a false lack of growth. Growth can be very sensitive to those sizes: making one residue 7% smaller cut one cycle's a hundredfold, and giving fragments that differ only in H their own sizes, in place of one, moved some onsets by over 200 K, in several functionals alike. The model also assumes that H crowds only H, that bare metal atoms crowd only each other, that a co-reactant's own O, N, halogen, Si, B, Al or Zn species crowd only each other (but for O beside a halide or oxide precursor), and that all the rest crowd each other. In DFT's layers those groups do crowd each other. The assumption stands in for a real layer's defects and for reactions on top of it, so the groups' amounts can add up to more than a real face holds. One further run has a single group. Where a layer was calculated in two cells, and its lone fragment binds more strongly in the wider one than in the narrower, that gain counts as part of the crowding here, also for the fragments that take its curve, and so isn't in the printed steps."}, "checks_against_measurements": ["This model missed our pass mark against published processes (70% of each outcome right, and temperatures within 50 K, better than guessing their median and 75% in order). So did an earlier version, whose cases guided its changes. It ran at its own doses, on flat faces, and is fitted to no case, but wasn't built blind to any. Growth counted, self-limited or not, at any temperature that the paper tried, unless one foreign solid stayed favoured. The figures are rev-vdW-DF2's. Its new cases are too few for a pass. Of 6 processes that grew the metal, it grew it in 3, but all of those are just old cases with one more dose. In 6 that grew an oxide or a nitride, it grew no metal, but nothing else either. For 7 precursors, its temperatures of decomposition were a mean 219 K from the published ones (42% of the absolute temperature; +162 K with its sign), or 120 K (23%; +40 K) if their carbon can become graphite, against 85 K for guessing their median. Many of the published ones are only upper bounds, and one is disputed. On the old cases, which are no test of the changes, it grew the metal in 19 of the 24 that did (RPBE in 4, and rev-vdW-DF2 in 2 if every adsorbate crowds every other), and wrongly in 3 of the 11 that didn't. It was off by 78 K (16%; +58 K) in 18 lowest reported temperatures of growth, against 47 K for guessing, and by 267 K (50%; +255 K) in 8 of decomposition, or 126 K (24%; +37 K) with graphite, against 86 K. Temperatures outside 50 to 650 °C count as those ends, and without graphite 9 of the 15 precursors didn't decompose below 650 °C. Most of the processes that grew the metal burn the ligands of Ru, Rh or Ir, and none confirms the model's growth from a chloride, or of a silicide or an aluminide.", "Against the tabulated enthalpies of 26 whole reactions of 12 precursors (halides, carbonyls and RuO₄), for each molecule of precursor, the mean absolute error was 1.57 eV (47% of the mean size) in rev-vdW-DF2, 1.59 (47%) in r²SCAN+rVV10, 1.94 (57%) in optB88-vdW and 1.76 (52%) in RPBE. Every one was too far uphill in every method, so the methods' spread doesn't show this error. VASP repeated three of them in all but RPBE, and was a further 0.05 to 0.36 eV uphill (2% to 13% of the error). In rev-vdW-DF2, 93 differences between them of over 0.3 eV (5.1 on average) were 15% off, and 95% had the right sign. So rev-vdW-DF2 missed our pass mark (0.5 eV and 15%). For 3 that burn two precursors' ligands, the mean absolute error was 5.53 eV (8.9% of the mean size) in rev-vdW-DF2, 4.46 (7.1%) in r²SCAN+rVV10, 5.67 (9.1%) in optB88-vdW and 4.88 (7.8%) in RPBE. So rev-vdW-DF2 missed our pass mark (the same).", "Against 15 barriers of small molecules on Ru, Rh, Ir and NiAl, derived from measurements (three are those of functionals that match molecular beams, one of them RPBE), the mean absolute error was 0.41 eV (46% of the mean size) in rev-vdW-DF2, 0.50 (55%) in r²SCAN+rVV10, 0.35 (39%) in optB88-vdW and 0.16 (18%) in RPBE. On average rev-vdW-DF2 put the 7 from the gas 0.56 eV (77%) too low, the 5 splittings on the surface 0.29 eV (31%) too low and the 3 recombinations 0.28 eV (22%) too high. In rev-vdW-DF2, 29 differences between them of over 0.2 eV (0.87 on average) were 58% off, and 86% had the right sign. So rev-vdW-DF2 missed our pass mark (0.2 eV and 25%, with differences under 50% off and 85% right in sign). RPBE met it. Trends between faces are barely tested. No measured case had a halogen, a precursor or a large ligand, or was on Mo or a silicide.", "Against 9 binding energies of H, O and small molecules on Ru, Rh and Ir, derived from measurements, the mean absolute error was 0.33 eV (29% of the mean size) in rev-vdW-DF2, 0.49 (43%) in r²SCAN+rVV10, 0.33 (29%) in optB88-vdW and 0.29 (25%) in RPBE. In rev-vdW-DF2, all of them were too strong. RPBE's error is mostly that of NH₃ and two alkanes, which it binds too weakly or not at all. In rev-vdW-DF2, 7 differences between them of over 0.2 eV (0.61 on average) were 25% off, and 100% had the right sign. So rev-vdW-DF2 missed our pass mark (0.2 eV and 25%, with differences under 50% off and 85% right in sign). Trends between faces are barely tested. No measured case had a halogen, a precursor or a large ligand, or was on Mo or a compound."], "this_network": {"fragments": 111, "steps": {"with a saddle": 157, "with no saddle on their lowest proposed path": 3, "with an estimated top": 1}, "layers": 17}, "how_steps_are_given": "Each functional's list is the reaction energy and the barrier (electronic, in eV), and log10 of the rate constant per second at 200, 300 and 400 °C. All are for the bare face, and count from reactants that lie apart, so crowding changes them. A rate is the constant times each reactant's coverage, and a landing's is for one site at its dose's pressure. The bonds and the prefactor are rev-vdW-DF2's, and the prefactor goes with the electronic barrier at 300 °C. The lists of fastest steps rank only scissions, chosen transfers and desorption, and not additions or most other reverse steps, which may be faster.", "cycle": {"simulation": "rev-vdW-DF2's at 400 °C", "outcome": "no growth of Ru, with solid C favoured", "route": "A closed route for one unit of film, which doesn't run at any useful rate. It's pieced together from the commonest steps in any of that simulation's cycles, with a preference for taking up a co-reactant and for ordinary by-products.", "net": {"reaction": "Ru(Me-amd)2(CO)2(g) + chd(g) → Ru(s) + cyclo[CH2CH2CH2CH2CHCH](g) + 2 CH3NC(CH3)NCH2(g) + 2 CO(g)", "electronic energy, and free energy at 200, 300 and 400 °C with each gas at 1 bar, in eV": {"rev-vdW-DF2": [3.31, 0.94, 0.5, 0.07], "r²SCAN+rVV10": [3.57, 1.2, 0.76, 0.32], "optB88-vdW": [3.35, 0.98, 0.54, 0.1], "RPBE": [2.52, 0.15, -0.29, -0.73]}, "agreement": "The functionals disagree on the sign at 300 °C, where they differ by up to 1.05 eV, or 201% of its mean size.", "by_other_methods": {"about": "Enthalpy at 298 K, partly from measurement. The gases and the solid's free atoms are in each method, in Gaussians, with rev-vdW-DF2's vibrations. The atoms condense by their elements' measured enthalpies of sublimation (CRC Handbook, 2000), and a compound forms from its elements in rev-vdW-DF2. It has no spin–orbit coupling, whose lowering of a heavy atom would put deposition further downhill. No rate or simulation uses it. Against the tabulated enthalpies of 12 reductions of gaseous halides and oxides by H₂, the mean absolute error was 0.46 eV (20% of the mean size) in ωB97M-V, 0.55 (23%) in ωB97M(2) and 0.35 (15%) in CCSD(T). So ωB97M-V missed our pass mark (0.5 eV and 15%). On the 26 reactions by which the slabs' methods were checked, the mean absolute error was 0.72 eV (21% of the mean size) in ωB97M-V, 0.85 (25%) in ωB97M(2) and 0.32 (9.4%) in CCSD(T). On the 3 that burn ligands, the mean absolute error was 1.68 eV (2.7% of the mean size) in ωB97M-V, 1.68 (2.7%) in ωB97M(2) and 0.32 (2.1%) in CCSD(T) (on the 1 that gave a value). No scored case had Rh or Ir.", "enthalpy_at_25_°C_eV": {"CCSD(T)": 2.32, "ωB97M-V": 1.86, "ωB97M(2)": 2.67}}}, "doses": [{"dose": "Ru(Me-amd)2(CO)2", "sum": "Ru(Me-amd)2(CO)2(g) + 4 CCHC* → Ru(s) + 2 CH3NC(CH3)NCH2(g) + 2 CCHCHCCHC* + 2 CO(g)", "steps": [{"step": "Ru(Me-amd)2(CO)2(g) → Ru(Me-amd)2(CO)2*", "rev-vdW-DF2": [-4.72, 0.0, 3.6, 3.6, 3.6], "r²SCAN+rVV10": [-5.53, 0.0, 3.6, 3.6, 3.6], "optB88-vdW": [-4.61, 0.0, 3.6, 3.6, 3.6], "RPBE": [-0.78, 0.0, 0.0, -1.4, -2.3]}, {"step": "Ru(Me-amd)2(CO)2* → Ru(Me-amd)(CO)2* + Me-amd*", "note": "Its top is the highest of several saddles.", "rev-vdW-DF2": [-0.67, 0.33, 10.3, 10.9, 11.4], "r²SCAN+rVV10": [-0.61, 0.4, 9.6, 10.3, 10.9], "optB88-vdW": [-0.58, 0.22, 11.4, 11.9, 12.2], "RPBE": [-0.78, 0.0, 13.0, 13.1, 13.1], "bonds_at_the_saddle": "Ru–N 2.71 Å", "log10_prefactor": 13.8}, {"step": "Ru(Me-amd)(CO)2* → Ru(Me-amd)(CO)* + CO*", "rev-vdW-DF2": [0.04, 0.51, 7.8, 8.8, 9.5], "r²SCAN+rVV10": [0.01, 0.49, 8.0, 9.0, 9.6], "optB88-vdW": [-0.08, 0.45, 8.4, 9.3, 9.9], "RPBE": [-0.53, 0.31, 9.9, 10.5, 10.9], "bonds_at_the_saddle": "Ru–O 2.88 Å", "log10_prefactor": 13.2}, {"step": "Ru(Me-amd)(CO)* → Ru(CO)* + Me-amd*", "rev-vdW-DF2": [0.25, 0.49, 8.0, 8.9, 9.6], "r²SCAN+rVV10": [0.22, 0.5, 7.9, 8.8, 9.4], "optB88-vdW": [0.31, 0.5, 8.0, 8.9, 9.5], "RPBE": [0.23, 0.44, 8.6, 9.4, 9.9], "bonds_at_the_saddle": "Ru–N 3.60 Å", "log10_prefactor": 13.2}, {"step": "Me-amd* → CH3NC(CH3)NCH2* + H*", "times": "2", "rev-vdW-DF2": [-0.42, 0.44, 10.0, 10.6, 11.1], "r²SCAN+rVV10": [-0.42, 0.48, 9.7, 10.3, 10.8], "optB88-vdW": [-0.33, 0.54, 9.0, 9.8, 10.4], "RPBE": [-0.32, 0.51, 9.3, 10.0, 10.5], "bonds_at_the_saddle": "C–H 1.50 Å", "log10_prefactor": 14.5}, {"step": "CH3NC(CH3)NCH2* → CH3NC(CH3)NCH2(g)", "times": "2", "rev-vdW-DF2": [3.41, 3.41, -16.7, -10.5, -6.2], "r²SCAN+rVV10": [3.75, 3.75, -20.4, -13.5, -8.8], "optB88-vdW": [3.33, 3.33, -15.9, -9.9, -5.7], "RPBE": [1.74, 1.74, 1.0, 4.1, 6.3], "log10_prefactor": 19.4}, {"step": "CCHC* + H* → CHCHC*", "times": "2", "rev-vdW-DF2": [-0.09, 0.56, 7.3, 8.3, 9.1], "r²SCAN+rVV10": [-0.06, 0.6, 6.9, 8.0, 8.8], "optB88-vdW": [-0.17, 0.56, 7.3, 8.4, 9.1], "RPBE": [-0.14, 0.56, 7.3, 8.4, 9.1], "bonds_at_the_saddle": "C–H 1.67 Å", "log10_prefactor": 13.3}, {"step": "CCHC* → CHC* + C*", "times": "2", "rev-vdW-DF2": [-0.33, 0.91, 4.3, 5.9, 7.1], "r²SCAN+rVV10": [-0.47, 0.86, 4.7, 6.3, 7.4], "optB88-vdW": [-0.3, 0.95, 3.9, 5.6, 6.8], "RPBE": [-0.27, 0.96, 3.7, 5.5, 6.7], "bonds_at_the_saddle": "C–C 1.90 Å", "log10_prefactor": 13.9}, {"step": "CHCHC* + C* → CCHCHC*", "times": "2", "rev-vdW-DF2": [-0.28, 1.02, 2.0, 3.9, 5.3], "r²SCAN+rVV10": [-0.14, 1.16, 0.5, 2.7, 4.2], "optB88-vdW": [-0.3, 1.04, 1.8, 3.8, 5.1], "RPBE": [-0.34, 1.01, 2.1, 4.0, 5.4], "bonds_at_the_saddle": "C–C 2.00 Å", "log10_prefactor": 12.9}, {"step": "CCHCHC* + CHC* → CCHCHCCHC*", "times": "2", "rev-vdW-DF2": [0.03, 1.13, 0.9, 3.0, 4.5], "r²SCAN+rVV10": [0.11, 1.23, -0.1, 2.2, 3.8], "optB88-vdW": [-0.01, 1.15, 0.8, 2.9, 4.4], "RPBE": [0.05, 1.18, 0.4, 2.6, 4.2], "bonds_at_the_saddle": "C–C 1.89 Å", "log10_prefactor": 13.0}, {"step": "Ru(CO)* → Ru* + CO*", "rev-vdW-DF2": [-0.19, 0.27, 10.0, 10.5, 10.9], "r²SCAN+rVV10": [-0.21, 0.27, 9.9, 10.5, 10.8], "optB88-vdW": [-0.22, 0.26, 10.1, 10.5, 10.9], "RPBE": [-0.22, 0.31, 9.6, 10.2, 10.6], "bonds_at_the_saddle": "Ru–C 2.84 Å", "log10_prefactor": 12.9}, {"step": "CO* → CO(g)", "times": "2", "rev-vdW-DF2": [2.03, 2.03, -5.3, -1.7, 0.8], "r²SCAN+rVV10": [2.22, 2.22, -7.3, -3.4, -0.6], "optB88-vdW": [1.99, 1.99, -4.8, -1.3, 1.1], "RPBE": [1.65, 1.65, -1.2, 1.7, 3.7], "log10_prefactor": 16.2}, {"step": "Ru* → Ru(s)", "reaction_energy_eV": {"rev-vdW-DF2": -1.34, "r²SCAN+rVV10": -1.37, "optB88-vdW": -1.26, "RPBE": -1.24}}]}, {"dose": "chd", "sum": "chd(g) + 2 CCHCHCCHC* → cyclo[CH2CH2CH2CH2CHCH](g) + 4 CCHC*", "steps": [{"step": "chd(g) → chd*", "rev-vdW-DF2": [-2.48, 0.0, 5.0, 4.9, 4.9], "r²SCAN+rVV10": [-2.89, 0.0, 5.0, 4.9, 4.9], "optB88-vdW": [-2.29, 0.0, 5.0, 4.9, 4.9], "RPBE": [-0.72, 0.0, 5.0, 4.9, 4.9]}, {"step": "CCHCHCCHC* → CCHCHC* + CHC*", "times": "2", "rev-vdW-DF2": [-0.03, 1.11, 2.3, 4.3, 5.7], "r²SCAN+rVV10": [-0.11, 1.12, 2.2, 4.2, 5.6], "optB88-vdW": [0.01, 1.16, 1.7, 3.8, 5.3], "RPBE": [-0.05, 1.13, 2.1, 4.1, 5.6], "bonds_at_the_saddle": "C–C 1.89 Å", "log10_prefactor": 14.0}, {"step": "CCHCHC* → CHCHC* + C*", "times": "2", "rev-vdW-DF2": [0.28, 1.3, -0.4, 1.9, 3.6], "r²SCAN+rVV10": [0.14, 1.3, -0.4, 2.0, 3.6], "optB88-vdW": [0.3, 1.33, -0.7, 1.7, 3.4], "RPBE": [0.34, 1.35, -1.0, 1.5, 3.2], "bonds_at_the_saddle": "C–C 2.00 Å", "log10_prefactor": 13.4}, {"step": "CHCHC* → CCHC* + H*", "times": "2", "rev-vdW-DF2": [0.09, 0.65, 7.6, 8.6, 9.3], "r²SCAN+rVV10": [0.06, 0.66, 7.5, 8.5, 9.2], "optB88-vdW": [0.17, 0.73, 6.7, 7.9, 8.7], "RPBE": [0.14, 0.7, 7.0, 8.1, 8.9], "bonds_at_the_saddle": "C–H 1.67 Å", "log10_prefactor": 14.3}, {"step": "chd* + H* → cyclo[CH2CH2CH2CHCHCH]*", "rev-vdW-DF2": [0.26, 0.72, 5.2, 6.6, 7.6], "r²SCAN+rVV10": [0.34, 0.78, 4.6, 6.1, 7.2], "optB88-vdW": [0.14, 0.71, 5.3, 6.7, 7.7], "RPBE": [0.05, 0.65, 5.9, 7.2, 8.1], "bonds_at_the_saddle": "C–H 1.43 Å", "log10_prefactor": 12.9}, {"step": "cyclo[CH2CH2CH2CHCHCH]* + H* → cyclo[CH2CH2CH2CH2CHCH]*", "rev-vdW-DF2": [0.66, 0.76, 4.9, 6.4, 7.4], "r²SCAN+rVV10": [0.72, 0.82, 4.3, 5.9, 7.0], "optB88-vdW": [0.6, 0.77, 4.9, 6.4, 7.4], "RPBE": [0.47, 0.69, 5.6, 7.0, 8.0], "bonds_at_the_saddle": "C–H 1.45 Å", "log10_prefactor": 13.1}, {"step": "cyclo[CH2CH2CH2CH2CHCH]* → cyclo[CH2CH2CH2CH2CHCH](g)", "rev-vdW-DF2": [1.47, 1.47, 1.4, 4.2, 6.1], "r²SCAN+rVV10": [1.8, 1.8, -2.0, 1.3, 3.7], "optB88-vdW": [1.37, 1.37, 2.6, 5.1, 6.9], "RPBE": [-0.09, 0.0, 13.0, 13.1, 13.1], "log10_prefactor": 17.1}, {"step": "CHC* + C* → CCHC*", "times": "2", "rev-vdW-DF2": [0.33, 1.23, 0.0, 2.3, 3.9], "r²SCAN+rVV10": [0.47, 1.34, -1.1, 1.4, 3.1], "optB88-vdW": [0.3, 1.25, -0.1, 2.2, 3.8], "RPBE": [0.27, 1.23, 0.1, 2.3, 3.9], "bonds_at_the_saddle": "C–C 1.90 Å", "log10_prefactor": 13.1}]}]}, "competing_reactions": {"fastest_steps_of_each_reactant_and_ligand": {"Ru(Me-amd)2(CO)2*": [{"step": "Ru(Me-amd)2(CO)2* → Ru(Me-amd)(CO)2* + Me-amd*", "values": "as above"}, {"step": "Ru(Me-amd)2(CO)2* → Ru(Me-amd)2(CO)* + CO*", "rev-vdW-DF2": [-0.34, 0.25, 10.2, 10.6, 10.9], "r²SCAN+rVV10": [-0.25, 0.33, 9.3, 9.9, 10.3], "optB88-vdW": [-0.28, 0.25, 10.2, 10.6, 10.9], "RPBE": [-0.29, 0.36, 9.1, 9.7, 10.1], "bonds_at_the_saddle": "Ru–C 2.19 Å", "log10_prefactor": 12.8}, {"step": "Ru(Me-amd)2(CO)2* → Ru(CH3NC(CH3)NCH2)(Me-amd)(CO)2* + H*", "rev-vdW-DF2": [-0.48, 0.41, 9.9, 10.5, 10.9], "r²SCAN+rVV10": [-0.49, 0.45, 9.4, 10.1, 10.6], "optB88-vdW": [-0.4, 0.49, 9.0, 9.7, 10.3], "RPBE": [-0.42, 0.46, 9.3, 10.0, 10.5], "bonds_at_the_saddle": "C–H 1.45 Å", "log10_prefactor": 14.1}, {"step": "Ru(Me-amd)2(CO)2* → Ru(Me-amd)2(CO)2(g)", "rev-vdW-DF2": [4.72, 4.72, -25.3, -16.6, -10.4], "r²SCAN+rVV10": [5.53, 5.53, -33.9, -23.7, -16.5], "optB88-vdW": [4.61, 4.61, -24.2, -15.6, -9.6], "RPBE": [0.78, 0.78, 13.0, 13.1, 13.1], "log10_prefactor": 24.9}], "chd*": [{"step": "chd* → cyclo[CH2CHCHCHCHCH]* + H*", "rev-vdW-DF2": [-0.78, 0.02, 13.0, 13.1, 13.1], "r²SCAN+rVV10": [-0.83, 0.02, 13.0, 13.1, 13.1], "optB88-vdW": [-0.72, 0.09, 13.0, 13.1, 13.1], "RPBE": [-0.64, 0.1, 12.9, 12.9, 13.0], "bonds_at_the_saddle": "C–H 1.39 Å", "log10_prefactor": 13.2}, {"step": "chd* → chd(g)", "rev-vdW-DF2": [2.48, 2.48, -8.4, -3.8, -0.6], "r²SCAN+rVV10": [2.89, 2.89, -12.8, -7.4, -3.7], "optB88-vdW": [2.29, 2.29, -6.4, -2.1, 0.8], "RPBE": [0.72, 0.72, 10.3, 11.7, 12.6], "log10_prefactor": 18.0}], "Me-amd*": [{"step": "Me-amd* → CH3NC(CH3)NCH2* + H*", "values": "as above"}], "CO*": [{"step": "CO* → CO(g)", "values": "as above"}, {"step": "CO* → C* + O*", "rev-vdW-DF2": [-0.25, 2.03, -8.7, -5.1, -2.5], "r²SCAN+rVV10": [-0.44, 2.07, -9.1, -5.4, -2.8], "optB88-vdW": [-0.18, 2.13, -9.8, -5.9, -3.2], "RPBE": [0.21, 2.42, -12.9, -8.5, -5.4], "bonds_at_the_saddle": "C–O 1.77 Å", "log10_prefactor": 12.8}]}, "the_precursor_alone": {"about": "One dose and purge of the precursor on the clean face at 400 °C, in rev-vdW-DF2's simulation.", "gases_given_off_less_taken_up_per_nm2": {"H2(g)": 21, "HCN(g)": 12, "CO(g)": 6.1, "Ru(Me-amd)2(CO)2(g)": -3.0, "C2H2(g)": 0.016}, "left_on_each_nm2": {"C2*": 5.8, "C*": 0.15, "CHC*": 0.15, "CH*": 0.098}, "one_of_its_routes": "Ru(Me-amd)2(CO)2(g) → Ru(s) + 4 HCN(g) + 2 CO(g) + 7 H2(g) + 2 C2*", "steps": [{"step": "Ru(Me-amd)2(CO)2(g) → Ru(Me-amd)2(CO)2*", "values": "as above"}, {"step": "Ru(Me-amd)2(CO)2* → Ru(Me-amd)(CO)2* + Me-amd*", "values": "as above"}, {"step": "Ru(Me-amd)(CO)2* → Ru(Me-amd)(CO)* + CO*", "values": "as above"}, {"step": "Ru(Me-amd)(CO)* → Ru(CO)* + Me-amd*", "values": "as above"}, {"step": "Me-amd* → CH3NC(CH3)NCH2* + H*", "times": "2", "values": "as above"}, {"step": "CH3NC(CH3)NCH2* → CH3NC(CH3)NCH* + H*", "times": "2", "rev-vdW-DF2": [-0.17, 0.47, 9.4, 10.0, 10.5], "r²SCAN+rVV10": [-0.23, 0.43, 9.7, 10.3, 10.8], "optB88-vdW": [-0.07, 0.56, 8.4, 9.2, 9.8], "RPBE": [-0.11, 0.51, 8.9, 9.7, 10.2], "bonds_at_the_saddle": "C–H 1.53 Å", "log10_prefactor": 14.1}, {"step": "CH3NC(CH3)NCH* → CH3NC(CH3)NC* + H*", "times": "2", "rev-vdW-DF2": [-0.12, 0.59, 8.0, 8.8, 9.5], "r²SCAN+rVV10": [-0.23, 0.51, 8.7, 9.5, 10.0], "optB88-vdW": [-0.08, 0.63, 7.4, 8.4, 9.1], "RPBE": [-0.24, 0.55, 8.4, 9.2, 9.7], "bonds_at_the_saddle": "C–H 1.45 Å", "log10_prefactor": 14.0}, {"step": "CH3NC(CH3)NC* → CH2NC(CH3)NC* + H*", "times": "2", "rev-vdW-DF2": [-0.36, 0.4, 10.1, 10.6, 10.9], "r²SCAN+rVV10": [-0.37, 0.43, 9.8, 10.3, 10.7], "optB88-vdW": [-0.26, 0.5, 9.0, 9.7, 10.2], "RPBE": [-0.19, 0.55, 8.5, 9.3, 9.8], "bonds_at_the_saddle": "C–H 1.55 Å", "log10_prefactor": 14.1}, {"step": "CH2NC(CH3)NC* → CHNC(CH3)NC* + H*", "times": "2", "rev-vdW-DF2": [-0.36, 0.27, 11.5, 11.8, 12.0], "r²SCAN+rVV10": [-0.37, 0.27, 11.5, 11.8, 12.0], "optB88-vdW": [-0.26, 0.36, 10.5, 10.9, 11.3], "RPBE": [-0.25, 0.36, 10.5, 11.0, 11.3], "bonds_at_the_saddle": "C–H 1.59 Å", "log10_prefactor": 14.1}, {"step": "CHNC(CH3)NC* → CNC(CH3)NC* + H*", "times": "2", "rev-vdW-DF2": [-0.25, 0.38, 10.2, 10.7, 11.0], "r²SCAN+rVV10": [-0.33, 0.17, 12.4, 12.5, 12.6], "optB88-vdW": [-0.22, 0.47, 9.2, 9.8, 10.3], "RPBE": [-0.37, 0.57, 8.1, 8.9, 9.6], "bonds_at_the_saddle": "C–H 1.50 Å", "log10_prefactor": 14.0}, {"step": "CNC(CH3)NC* → CNC(CH2)NC* + H*", "times": "2", "rev-vdW-DF2": [0.04, 0.83, 4.1, 5.4, 6.3], "r²SCAN+rVV10": [-0.16, 0.68, 5.8, 6.7, 7.5], "optB88-vdW": [0.24, 1.04, 2.0, 3.6, 4.8], "RPBE": [0.69, 1.44, -2.3, 0.1, 1.8], "bonds_at_the_saddle": "C–H 1.53 Å", "log10_prefactor": 12.7}, {"step": "CNC(CH2)NC* → CH2CNC* + CN*", "times": "2", "rev-vdW-DF2": [0.17, 1.08, 2.7, 4.6, 6.0], "r²SCAN+rVV10": [0.11, 1.14, 2.1, 4.1, 5.6], "optB88-vdW": [0.14, 1.07, 2.8, 4.7, 6.1], "RPBE": [0.07, 1.06, 2.9, 4.8, 6.2], "bonds_at_the_saddle": "N–C 2.01 Å", "log10_prefactor": 14.1}, {"step": "CH2CNC* → CH2C* + CN*", "times": "2", "rev-vdW-DF2": [-0.73, 0.45, 9.0, 9.8, 10.4], "r²SCAN+rVV10": [-0.88, 0.46, 8.9, 9.7, 10.3], "optB88-vdW": [-0.78, 0.44, 9.1, 9.9, 10.4], "RPBE": [-0.82, 0.43, 9.2, 10.0, 10.5], "bonds_at_the_saddle": "N–C 1.83 Å", "log10_prefactor": 13.8}, {"step": "Ru(CO)* → Ru* + CO*", "values": "as above"}, {"step": "CH2C* → CHC* + H*", "times": "2", "rev-vdW-DF2": [-0.1, 0.81, 6.2, 7.5, 8.4], "r²SCAN+rVV10": [-0.18, 0.77, 6.6, 7.8, 8.7], "optB88-vdW": [0.03, 0.94, 4.8, 6.3, 7.4], "RPBE": [0.05, 0.93, 4.9, 6.4, 7.4], "bonds_at_the_saddle": "C–H 1.48 Å", "log10_prefactor": 14.6}, {"step": "CHC* → C2* + H*", "times": "2", "rev-vdW-DF2": [0.48, 1.31, 0.7, 2.9, 4.5], "r²SCAN+rVV10": [0.42, 1.31, 0.7, 2.9, 4.5], "optB88-vdW": [0.52, 1.35, 0.3, 2.6, 4.2], "RPBE": [0.55, 1.37, 0.0, 2.4, 4.0], "bonds_at_the_saddle": "C–H 1.60 Å", "log10_prefactor": 14.4}, {"step": "CN* + H* → HCN*", "times": "4", "rev-vdW-DF2": [0.1, 0.85, 4.3, 5.9, 7.0], "r²SCAN+rVV10": [0.2, 0.9, 3.7, 5.4, 6.6], "optB88-vdW": [0.11, 0.86, 4.2, 5.8, 6.9], "RPBE": [0.16, 0.84, 4.4, 6.0, 7.1], "bonds_at_the_saddle": "C–H 1.47 Å", "log10_prefactor": 13.4}, {"step": "HCN* → HCN(g)", "times": "4", "rev-vdW-DF2": [2.05, 2.05, -4.6, -0.9, 1.7], "r²SCAN+rVV10": [2.3, 2.3, -7.3, -3.1, -0.2], "optB88-vdW": [1.86, 1.86, -2.7, 0.7, 3.1], "RPBE": [1.21, 1.21, 4.3, 6.4, 8.0], "log10_prefactor": 17.1}, {"step": "CO* → CO(g)", "times": "2", "values": "as above"}, {"step": "2 H* → H2*, with no saddle by assumption", "times": "7", "note": "Many starts of H2* fell apart as they relaxed on the learned potential PET-MAD, so the simulation lets it split and rejoin with no saddle, beside any path that has one. DFT didn't test that.", "reaction_energy_eV": {"rev-vdW-DF2": 0.71, "r²SCAN+rVV10": 0.77, "optB88-vdW": 0.67, "RPBE": 0.66}}, {"step": "H2* → H2(g)", "times": "7", "rev-vdW-DF2": [0.52, 0.52, 9.1, 9.9, 10.5], "r²SCAN+rVV10": [0.69, 0.69, 7.3, 8.5, 9.3], "optB88-vdW": [0.44, 0.44, 9.9, 10.6, 11.1], "RPBE": [0.28, 0.28, 11.6, 12.0, 12.3], "log10_prefactor": 14.5}, {"step": "Ru* → Ru(s)", "values": "as above"}]}, "by_thermodynamics": {"about": "Each reactant's most favourable overall reaction by itself or with the film, whatever its rate, among the calculated solids and this network's gases, by rev-vdW-DF2's free energy at 300 °C.", "Ru(Me-amd)2(CO)2": {"reaction": "Ru(Me-amd)2(CO)2(g) → Ru(s) + 9/2 C(s) + CO2(g) + 2 N2(g) + 9/2 CH4(g)", "electronic energy, and free energy at 200, 300 and 400 °C with each gas at 1 bar, in eV": {"rev-vdW-DF2": [-3.36, -7.7, -8.5, -9.28], "r²SCAN+rVV10": [-3.4, -7.74, -8.54, -9.33], "optB88-vdW": [-3.38, -7.72, -8.52, -9.3], "RPBE": [-4.24, -8.58, -9.38, -10.17]}, "agreement": "The functionals agree on the sign at 300 °C, where they differ by up to 0.88 eV, or 10% of its mean size."}, "chd": {"reaction": "chd(g) → 4 C(s) + 2 CH4(g)", "electronic energy, and free energy at 200, 300 and 400 °C with each gas at 1 bar, in eV": {"rev-vdW-DF2": [-2.61, -3.19, -3.29, -3.38], "r²SCAN+rVV10": [-2.76, -3.33, -3.44, -3.53], "optB88-vdW": [-2.65, -3.22, -3.32, -3.42], "RPBE": [-2.14, -2.71, -2.81, -2.91]}, "agreement": "The functionals agree on the sign at 300 °C, where they differ by up to 0.63 eV, or 20% of its mean size."}}, "decomposition_in_the_gas": {"method": "Single points in Gaussian bases in our DFT code, on PBE0-D3(BJ) structures, for the single steps that a search with the learned potential OrbMol-v2 found likeliest. Saddles have transition-state theory's rates, and bonds that break without one a ceiling, from rejoining at every collision. The rates are for 10 Pa of the vapour in 100 Pa of N2, and are forward ones alone, so less is lost where the products rejoin. Surfaces, chains and routes of several steps aren't counted, and can be far faster. Against 5 measured rates of silanes' and aluminium alkyls' eliminations at high pressure, the rates were off by a mean factor of 18.1 in ωB97M-V, 19.8 in PBE0-D3(BJ) and 86.0 in r²SCAN-D4. As free-energy barriers, in ωB97M-V, 8 differences between them of over 0.2 eV (0.68 on average) were 29% off, and 100% had the right sign. So ωB97M-V missed our pass mark (tenfold, with differences under 50% off and 85% right in sign). No transition metal's rate was checked, nor the slowing at low pressure. These rates aren't in the simulation.", "Ru(Me-amd)2(CO)2": {"fastest_at_400_°C": "Ru(Me-amd)2(CO)2 → Ru(Me-amd)2(CO) + CO", "log10 of a ceiling on the calculated channels' forward rate per second at 200, 300 and 400 °C": {"ωB97M-V": [0.5, 3.6, 5.7], "PBE0-D3(BJ)": [-1.7, 1.6, 4.0], "r²SCAN-D4": [-1.7, 2.1, 3.8], "ωB97M(2)": [-1.5, 2.0, 4.4], "CCSD(T)": [-0.5, 2.7, 5.0]}}, "chd": {"fastest_at_400_°C": "chd → cyclo[CH2CHCHCHCHCH] + H", "doubts": ["A molecule with a ring or a multiple bond often falls apart fastest by a shift of hydrogen, a retro-ene step or its ring's opening, which the total lacks."], "log10 of a ceiling on the calculated channels' forward rate per second at 200, 300 and 400 °C": {"ωB97M-V": [-17.9, -11.9, -7.6], "PBE0-D3(BJ)": [-15.8, -10.2, -6.2], "r²SCAN-D4": [-14.8, -9.3, -5.4], "ωB97M(2)": [-18.4, -12.3, -7.9], "CCSD(T)": [-18.5, -12.3, -8.0]}}}}, "simulated_growth": {"about": "Simulated every 25 °C. Growth is the metal's atoms a nm² in the last cycle, and counts from 0.15. It's unlimited, as in chemical vapour deposition, if it's over 30 or if a dose of the precursor by itself still deposits over a quarter as much after 200 to 1,900 s of it, on the shared steps, which lack any traps or routes that this cycle's add. That deposit may then still be changing, by tenfold or more. What one reactant deposits otherwise is named at about that share, and etching is a net loss of the metal. Such rates assume an endless supply of gas. Self-limited growth needn't be saturated, since the cycle may clear the residues that stop a reactant by itself. A window is where growth is self-limited, the metal's share of the deposit is within 9 at.% of the film's, the precursor doesn't go on depositing with its residues, and no foreign solid is named. One is named only if it's favoured at the end of every dose (in unlimited growth, of the precursor's), among the elements and the incomplete set of compounds, nearly all binary, that were calculated. The face also has to hold over one atom a nm² of each of its foreign elements, even if only in whole ligands, so a solid may be favoured within a window too. Of several, the one that gains most for each of its atoms is named, though another may be more stable. Where the cycles swing, and no solid passes that test in all of them, one that passes it in over half of them is named. All four functionals put every checked deposition from a halide, a carbonyl or RuO4 too far uphill, by about half of its enthalpy's mean size, so a lack of growth, or etching, may be false even where they agree.", "doubt": "As the precursor lands, a ligand already lets go of much of its hold on the metal, so its binding includes that, and its first barriers aren't those of the whole molecule. Whether a search finds such a form is partly chance, and can make similar precursors' binding differ by over 2 eV. The precursor's carbon has no sink in the model's main runs, so any that stays shuts the face, and limits the growth by assumption. A lack of deposition by the precursor alone, or a window's upper end, is therefore no sign that it's stable. In the other limit, if its carbon can also become graphite with no barrier, which may be too easy, the precursor alone first goes on depositing at 175 °C in rev-vdW-DF2. Only bare C atoms and chains become graphite, so any other fragments can jam the face, and delay that by over 100 K.", "rev-vdW-DF2": {"outcomes": {"50 °C": "no growth of Ru", "75 to 600 °C": "no growth of Ru, with solid C favoured", "625 to 650 °C": "the equations couldn't be integrated"}, "°C": [100, 150, 200, 250, 300, 350, 400], "Ru in a cycle": [0, 0, 0, 0, 0, 0, 0], "Ru from the precursor alone, with no sink for its carbon": [0, 0.017, 0, 0, 0, 0, 0], "Ru from the precursor alone, if its residues can form solids, and its carbon graphite, with no barrier": [0, 0.079, 0.54, 6.2, 36, 13, 52], "where_the_layer_swings_from_cycle_to_cycle_so_that_the_last_ones'_mean_is_given": "475 °C", "C left in broken ligands by its first dose": [12, 14, 12, 13, 13, 12, 12], "at_400_°C_where_the_cycles_give_no_growth": {"left_on_each_nm2": {"CCHCHC*": 3.8, "CCHCHCCHC*": 0.33, "CCHC*": 0.15}}}, "r²SCAN+rVV10": {"outcomes": {"50 °C": "no growth of Ru", "75 to 625 °C": "no growth of Ru, with solid C favoured", "650 °C": "the equations couldn't be integrated"}, "°C": [100, 150, 200, 250, 300, 350, 400], "Ru in a cycle": [0, 0, 0.0075, 0, 0, 0, 0], "Ru from the precursor alone, with no sink for its carbon": [0, 0, 0.011, 0, 0, 0, 0], "Ru from the precursor alone, if its residues can form solids, and its carbon graphite, with no barrier": [0, 0, 0.25, 0.6, 3.6, 13, 56], "C left in broken ligands by its first dose": [12, 12, 15, 12, 13, 13, 12], "at_400_°C_where_the_cycles_give_no_growth": {"left_on_each_nm2": {"CCHCHC*": 3.9, "CCHCHCCHC*": 0.27, "CCHC*": 0.12}}}, "optB88-vdW": {"outcomes": {"50 °C": "no growth of Ru", "75 to 600 °C": "no growth of Ru, with solid C favoured", "625 °C": "the equations couldn't be integrated", "650 °C": "no growth of Ru, with solid C favoured"}, "°C": [100, 150, 200, 250, 300, 350, 400], "Ru in a cycle": [0, 0.0062, 0, 0, 0, 0, 0], "Ru from the precursor alone, with no sink for its carbon": [0, 0.0065, 0, 0, 0, 0, 0], "Ru from the precursor alone, if its residues can form solids, and its carbon graphite, with no barrier": [0, 0.017, 0.71, 3.5, 60, 620, 3600], "where_the_layer_swings_from_cycle_to_cycle_so_that_the_last_ones'_mean_is_given": "500 °C", "C left in broken ligands by its first dose": [12, 15, 9.5, 13, 12, 12, 12], "at_400_°C_where_the_cycles_give_no_growth": {"left_on_each_nm2": {"CCHCHC*": 3.9, "CCHCHCCHC*": 0.24, "CCHC*": 0.15}}}, "RPBE": {"outcomes": {"50 to 75 °C": "no growth of Ru", "100 to 650 °C": "no growth of Ru, with solid C favoured"}, "°C": [100, 150, 200, 250, 300, 350, 400], "Ru in a cycle": [0, 0, 0, 0, 0, 0, 0], "Ru from the precursor alone, with no sink for its carbon": [0, 0, 0, 0, 0, 0, 0], "Ru from the precursor alone, if its residues can form solids, and its carbon graphite, with no barrier": [0, 0, 0, 0, 0, 0, 0], "C left in broken ligands by its first dose": [3.2, 3.2, 2.6, 2.3, 1.2, 0.72, 0.45], "at_400_°C_where_the_cycles_give_no_growth": {"left_on_each_nm2": {"C*": 3.2, "CCHC*": 0.41, "CCHCHC*": 0.3, "C2*": 0.23}}}, "rev-vdW-DF2, if every adsorbate crowds every other": {"50 °C": "no growth of Ru", "75 to 625 °C": "no growth of Ru, with solid C favoured", "650 °C": "the equations couldn't be integrated"}}, "one_simulated_cycle": {"about": "Cycle 24 of rev-vdW-DF2's simulation at 400 °C, on each nm². Only the largest amounts are given.", "doses": [{"dose": "Ru(Me-amd)2(CO)2", "gases_given_off_less_taken_up": {}, "left_after_its_purge": {"CCHCHC*": 3.8, "CCHCHCCHC*": 0.34, "CCHC*": 0.17}}, {"dose": "chd", "gases_given_off_less_taken_up": {"chd(g)": -6200, "C6H6(g)": 6200, "H2(g)": 6200}, "left_after_its_purge": {"CCHCHC*": 3.8, "CCHCHCCHC*": 0.33, "CCHC*": 0.15}}]}, "simulated_window_up_to_400_°C": {"rev-vdW-DF2": "none", "r²SCAN+rVV10": "none", "optB88-vdW": "none", "RPBE": "none", "agreement": "No functional has one.", "rev-vdW-DF2, if every adsorbate crowds every other": "none"}}